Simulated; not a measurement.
{"formula": "C", "crystal": "diamond", "space_group": "Fd-3m", "property": "how much a point defect lowers the lattice thermal conductivity", "of": {"defect": "Cu between the atoms", "charge": 0, "unpaired_electrons": 1, "masses_amu": {"Cu": 63.5}, "1e20_per_cm3_as_percent_of_the_atoms": 0.056}, "series": ["Defects between the atoms in diamond, at a charge of 0, as scatterers of heat", "Cu between the atoms in diamond, at each charge, as a scatterer of heat", "Cu between the atoms in different crystals, at a charge of 0, as a scatterer of heat"], "method": {"programs": "VASP 6.6.1 for the forces, phono3py 4.13 for three-phonon scattering and the Boltzmann equation, FourPhonon 1.3 for four-phonon scattering, and our own scripts for the sum over the three lowest branches, isotope scattering (by Tamura's formula), relaxations, force constants and T-matrix", "steps": ["The defect's spin and starting structure were taken from a separate search of ours in VASP, among several structures.", "It was relaxed in r²SCAN in supercells of 64 and 216 sites, and from r²SCAN's structure in HSE06 and in PBEsol in 64, each at that method's own lattice constants, with its spin held. Since one k-point can distort a defect in the small supercell, r²SCAN relaxed it there with 4 symmetric ones, and the force that one alone then leaves was taken out of the other two methods' relaxations. Its distances and stretching constants are given for the large supercell in r²SCAN, and for the small one in the other two. ", "In each of those, force constants were calculated for the guest and its first neighbours, and for any far-moved or spin-bearing atoms and their neighbours, by moves of ±0.02 Å, with symmetry used for equivalent atoms. In r²SCAN's small supercell that was done for the nearest 18 atoms, out to about the second neighbours, and every method takes the outer ones' part from there. HSE06 and PBEsol take the change from the small supercell to the large one from r²SCAN. Further out, to about 7 Å, the change in the force constants comes from the defect's strain and the pure crystal's third-order constants.", "Each phonon's rate of scattering is the T-matrix's, which holds to all orders for one defect in an endless crystal (after Mingo and others, 2010). It's averaged over the defect's orientations, multiplied by the concentration, and added to the phonon's other rates. A rate that is given for a frequency is a weighted mean over the phonons within about 12% of it, each scaled to it as the fourth power (or within about 20% and as the square, for the pure crystal's). So near a sharp resonance it can be far from the rate at that very frequency. Mass and bonds interfere, so their separate parts don't add up to the whole. A resonance here is a frequency at which one scattering channel's phase shift rises through an odd multiple of π/2, where that channel scatters as strongly as it can. It may be sharp or very broad, and is counted only if the shift goes on by at least 0.1π before it falls back. The shifts are found with the crystal's spectrum smoothed over about 0.2% of its highest frequency, so a resonance that needs a sharper feature of that spectrum, such as a flat band's edge, isn't counted. In 200 tests on coarser grids of frequencies and wavevectors, 96% gave the same result within 3%. In the others the lowest resonance moved by up to 60%, or was found on only one grid.", "The pure crystal was relaxed in each method, at 0 K and with no thermal expansion. HSE06's was relaxed in r²SCAN with the hybrid's change in the forces and stress added, as found in a supercell of 64 atoms.", "Its harmonic force constants come from moving each atom by ±0.02 Å, in r²SCAN in a supercell of 216 atoms. HSE06's and PBEsol's are those, plus the method's own difference from r²SCAN in 64 atoms. Each supercell has one k-point, away from Γ, and a cutoff of 420 eV.", "Its third- and fourth-order constants were fitted to the forces in small, randomly shaken supercells, in r²SCAN and in PBEsol. HSE06 has no fit of its own. It takes r²SCAN's, with the third order multiplied by 1.06, the ratio of the two methods' cubic forces in one shaken supercell.", "The conductivity is the lattice's alone, with three-phonon, four-phonon and natural isotope scattering, and is a mean over directions unless one is named. Relaxation times were summed over a mesh of 29,791 wavevectors, except in the three lowest branches, which our own script summed over 6,000 distinct ones that crowd towards Γ. There the three- and four-phonon rates are interpolated, with the three-phonon ones near Γ calculated on meshes two and four times as fine. For longer waves than were calculated, both are taken to fall as the square of the frequency. What the full solution of the Boltzmann equation adds to the relaxation times' result was taken from a mesh of 9,261 wavevectors, and the tunnelling between branches was added."], "known_error": "This method missed our pass mark against measurements at 300 K. For 11 impurities that give few free carriers, r²SCAN's added thermal resistivity is typically off by a factor of 1.6, either way, where the mark was 1.5. The worst three are off by 2.5 to 3, and the conductivity itself typically by 22%. Of 21 pairs of their samples that differ clearly, 15 are in the right order. A twelfth impurity gave no result. No interstitial is in that check. The change in the force constants is cut off beyond the nearest atoms, in every method alike. Against r²SCAN's own forces for a frozen sound wave, on ten dopants, that put the bonds' part of the scattering off by about 10% in the middle of the acoustic band, and by a typical factor of 1.5 (2.7 at worst) at the lowest frequencies tested, either way. Against published calculations of 12 defects, r²SCAN's added resistivity is within 40% for nine. For three shallow dopants it's about two to four times smaller than theirs, which we haven't explained."}, "results": {"r²SCAN": {"mean_conductivity_at_300_K_W_per_m_K": {"pure": 2250, "1e17 per cm³": 2230, "1e18 per cm³": 2030, "1e19 per cm³": 1190, "1e20 per cm³": 366, "1e21 per cm³": 99.5}, "defects_per_cm3_that_lower_it_by": {"a tenth": 9.9e+17, "half": 1.2e+19}, "with_1e20_defects_per_cm3": {"fall_at_300_K_percent": 84, "added_thermal_resistivity_at_300_K_m_K_per_kW": 2.3, "conductivity_at_300_K_with_part_of_the_scattering_W_per_m_K": {"the change of the bonds alone, as if the guest had no mass": 411}, "other_conductivities_W_per_m_K": {"at 200 K": {"pure": 4770, "with_defects": 572}, "at 400 K": {"pure": 1540, "with_defects": 327}, "at 600 K": {"pure": 964, "with_defects": 304}, "with boundaries that limit free paths to 20 nm, at 300 K": {"pure": 77.9, "with_defects": 55.7}, "with boundaries that limit free paths to 100 nm, at 300 K": {"pure": 314, "with_defects": 125}, "with boundaries that limit free paths to 1000 nm, at 300 K": {"pure": 1220, "with_defects": 199}}, "below_which_half_of_the_heat_is_carried_by_relaxation_times_at_300_K": {"frequency_THz": {"pure": 14}, "free_path_nm": {"pure": 500}}, "mean_scattering_rates_of_phonons_at_300_K_per_ns": {"4 THz": {"by_the_defects": 4.9, "by_their_bonds_alone": 38, "in_the_pure_crystal": 4.3}, "6 THz": {"by_the_defects": 370, "by_their_bonds_alone": 13, "in_the_pure_crystal": 8.7}, "8 THz": {"by_the_defects": 320, "by_their_bonds_alone": 83, "in_the_pure_crystal": 13}, "12 THz": {"by_the_defects": 160, "by_their_bonds_alone": 230, "in_the_pure_crystal": 19}, "16 THz": {"by_the_defects": 210, "by_their_bonds_alone": 170, "in_the_pure_crystal": 21}, "24 THz": {"by_the_defects": 170, "by_their_bonds_alone": 170, "in_the_pure_crystal": 40}}}, "lowest_resonance": {"frequency_THz": 0.79}, "the_guest's_neighbours": [{"to": "2 C", "distance_Å": 1.69, "stretching_constant_eV_per_Å2": 27.9}, {"to": "2 C", "distance_Å": 1.76, "stretching_constant_eV_per_Å2": 17.8}, {"to": "1 C", "distance_Å": 1.85, "stretching_constant_eV_per_Å2": 14.8}, {"to": "1 C", "distance_Å": 1.86, "stretching_constant_eV_per_Å2": 13.9}], "principal_stiffnesses_against_moving_that_atom_alone_eV_per_Å2": {"Cu": [4.9, 33.3, 71.1]}}, "HSE06": {"no_result": "Set in the endless crystal, the defect's force constants in HSE06 leave one distortion unstable, though the supercell showed no clear instability. So it lies too near an instability for harmonic scattering rates."}, "PBEsol": {"mean_conductivity_at_300_K_W_per_m_K": {"pure": 2220, "1e17 per cm³": 2200, "1e18 per cm³": 2010, "1e19 per cm³": 1200, "1e20 per cm³": 348, "1e21 per cm³": 97.0}, "defects_per_cm3_that_lower_it_by": {"a tenth": 1e+18, "half": 1.2e+19}, "with_1e20_defects_per_cm3": {"fall_at_300_K_percent": 84, "added_thermal_resistivity_at_300_K_m_K_per_kW": 2.4, "conductivity_at_300_K_with_part_of_the_scattering_W_per_m_K": {"the change of the bonds alone, as if the guest had no mass": 481}, "other_conductivities_W_per_m_K": {"at 200 K": {"pure": 4770, "with_defects": 522}, "at 400 K": {"pure": 1510, "with_defects": 325}, "at 600 K": {"pure": 934, "with_defects": 307}, "with boundaries that limit free paths to 20 nm, at 300 K": {"pure": 79.5, "with_defects": 57.7}, "with boundaries that limit free paths to 100 nm, at 300 K": {"pure": 319, "with_defects": 132}, "with boundaries that limit free paths to 1000 nm, at 300 K": {"pure": 1210, "with_defects": 207}}, "below_which_half_of_the_heat_is_carried_by_relaxation_times_at_300_K": {"frequency_THz": {"pure": 14}, "free_path_nm": {"pure": 490}}, "mean_scattering_rates_of_phonons_at_300_K_per_ns": {"4 THz": {"by_the_defects": 7.5, "by_their_bonds_alone": 2.0, "in_the_pure_crystal": 4.1}, "6 THz": {"by_the_defects": 380, "by_their_bonds_alone": 16, "in_the_pure_crystal": 8.2}, "8 THz": {"by_the_defects": 230, "by_their_bonds_alone": 100, "in_the_pure_crystal": 13}, "12 THz": {"by_the_defects": 130, "by_their_bonds_alone": 190, "in_the_pure_crystal": 19}, "16 THz": {"by_the_defects": 190, "by_their_bonds_alone": 190, "in_the_pure_crystal": 22}, "24 THz": {"by_the_defects": 170, "by_their_bonds_alone": 170, "in_the_pure_crystal": 42}}}, "lowest_resonance": {"frequency_THz": 3.1}, "the_guest's_neighbours": [{"to": "1 C", "distance_Å": 1.67, "stretching_constant_eV_per_Å2": 31.2}, {"to": "1 C", "distance_Å": 1.72, "stretching_constant_eV_per_Å2": 24.7}, {"to": "1 C", "distance_Å": 1.75, "stretching_constant_eV_per_Å2": 19.9}, {"to": "1 C", "distance_Å": 1.77, "stretching_constant_eV_per_Å2": 18.2}, {"to": "1 C", "distance_Å": 1.81, "stretching_constant_eV_per_Å2": 16.9}, {"to": "1 C", "distance_Å": 1.87, "stretching_constant_eV_per_Å2": 13.0}], "principal_stiffnesses_against_moving_that_atom_alone_eV_per_Å2": {"Cu": [7.8, 36.4, 70.5]}}}, "agreement": "At 300 K, 1e20 of these defects per cm³ lower the mean conductivity by 84% in r²SCAN and 84% in PBEsol. So the methods agree closely on the added resistivity, whose largest value is 1.06 times the smallest. The lowest resonance is at 0.79 THz in r²SCAN and 3.1 THz in PBEsol.", "structure": {"host": {"cell_in_Å": {"r²SCAN": {"a": 3.561}, "HSE06": {"a": 3.543}, "PBEsol": {"a": 3.555}}, "sites_in_r²SCAN": [["C", "8a", 0.125, 0.125, 0.125]], "origin_choice": 2, "starting_structure": "a measured one from the Crystallography Open Database"}, "the_guest's_place_in_r²SCAN_as_fractions_of_the_cell": [0.954, 0.533, 0.994], "nearby_atoms_in_r²SCAN_in_Å_from_the_guest_with_x_along_a_and_y_in_the_plane_of_a_and_b": [["Cu", 0.0, 0.0, 0.0], ["C", -1.52, 0.64, 0.37], ["C", -0.58, 1.56, -0.33], ["C", 0.83, 0.17, -1.54], ["C", -0.12, -0.78, 1.58], ["C", 0.69, -1.62, 0.55], ["C", 1.67, -0.64, -0.5], ["C", -1.16, -1.43, -1.31], ["C", -2.16, -0.49, -0.45], ["C", 0.53, 2.2, 0.49], ["C", 1.48, 1.2, 1.35], ["C", -0.23, -0.6, -2.27], ["C", 0.64, 0.28, 2.31], ["C", -0.27, -2.39, -0.41], ["C", 2.43, 0.31, 0.45]]}, "notes": {"on all the methods": ["These values are for this defect alone, spread at random, with no clusters or precipitates. The higher concentrations may be far more than the crystal can dissolve.", "Scattering by the defect's spin, or by its hopping between equivalent distortions, is left out.", "Spin–orbit coupling is left out.", "In r²SCAN, the added resistivity at 1e20 per cm³ changes by 1.5% without the finest mesh of wavevectors, by relaxation times, and by 0.17% if the second neighbours' own force constants come from the strain alone.", "The pure crystal's own force constants and scattering rates were calculated once beforehand, in 65 core-hours, which the runs below leave out."], "on r²SCAN": ["The guest is held so loosely that it would move by 0.40 Å (root mean square) along its softest direction at 300 K, against 0.03 Å in the pure crystal. Harmonic force constants describe that poorly, so these values are rough."]}, "run_times": ["r²SCAN relaxation in VASP, 3 runs (65 to 217 atoms): 422 to 1,615 s each on 32 vCPUs (AMD EPYC).", "r²SCAN relaxation in VASP (65 atoms): 236 s on 16 vCPUs (AMD EPYC).", "r²SCAN force constants in VASP, 2 runs (65 atoms): 923 to 3,351 s each on 16 vCPUs (AMD EPYC, Intel Xeon).", "the change in the force constants, and the supercell's stability, 4 runs: 1 to 2 s each on 4 vCPUs (AMD EPYC, Intel Xeon).", "r²SCAN force constants in VASP, 15 runs (217 atoms): 858 to 1,643 s each on 32 vCPUs (AMD EPYC, Intel Xeon).", "the T-matrix, and the Boltzmann equation in phono3py, 2 runs: 326 to 423 s each on 16 vCPUs (AMD EPYC).", "the scattering's phase shifts, for any resonances, 2 runs: 72 to 76 s each on 16 vCPUs (Intel Xeon).", "HSE06 relaxation in VASP (65 atoms): 371 s on 16 vCPUs (AMD EPYC).", "HSE06 single point, with the orbitals' phases, in VASP (65 atoms): 203 s on 16 vCPUs (Intel Xeon).", "HSE06 force constants in VASP, 3 runs (65 atoms): 664 to 5,193 s each on 16 vCPUs (AMD EPYC).", "the T-matrix, and the Boltzmann equation in phono3py, with no result: 36 s on 16 vCPUs (AMD EPYC).", "PBEsol relaxation in VASP (65 atoms): 231 s on 16 vCPUs (AMD EPYC).", "PBEsol force constants in VASP (65 atoms): 1,486 s on 16 vCPUs (AMD EPYC)."]}